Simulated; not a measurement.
{"formula": "Ti0.25Zr0.75B2", "space_group": "P6/mmm", "property": "random alloy", "of": {"alloy": "Ti1-xZrxB2", "x": 0.75}, "method": {"name": "r²SCAN on a special quasirandom cell of 60 atoms, at 0 K and without the entropy of mixing", "program": "The DFT code, and icet 4.0 for the arrangement", "known_error": "We have no test on such alloys, and in our tests on eight alloys of two metals, the mixing energy missed the measured or fitted one by 17 meV per atom on average, and by 48 in Cu–Au."}, "notes": ["Neither end member was found to have moments, and the cell was calculated without spin.", "The distances are means over each shared site's 12 nearest atoms."], "structure": {"cell": {"a": 3.135, "c": 3.484}, "sites": [[{"Ti": 0.25, "Zr": 0.75}, "1a", 0, 0, 0], ["B", "2d", "1/3", "2/3", 0.5]], "relaxed_in": "r²SCAN", "starting_structure": "one between the relaxed TiB2 and ZrB2, both begun in the structure of TiB2, which is a measured one from the Crystallography Open Database"}, "values": {"mixing_energy_meV_per_atom": 30.6, "interaction_parameter_eV_per_shared_site": 0.49, "formation_energy_eV_per_atom": -1.045, "density_g_per_cm3": 5.71, "volume_Å3_per_atom": 9.88, "volume_above_vegards_law_percent": 0.6, "mean_nearest_neighbour_distances_Å": {"Ti–B": 2.49, "Zr–B": 2.52}}, "ground_state": {"method": "r²SCAN", "program": "dft", "energy_above_hull_meV_per_atom": 31}, "notes_on_the_results": {"notes": ["The mixing energy takes the end members on the cell's own k-points, and would be 30.6 meV per atom with them on their usual meshes. In our tests on small cells of metals, the k-points left errors of up to 4 meV per atom in the mixing energy.", "The structure is the supercell's average, in TiB2's symmetry, and the atoms lie up to 0.07 Å from its sites. A learned potential took the relaxation's first steps, and DFT finished it.", "The formation energy is relative to ω-Ti (lower in r²SCAN than its usual form), ω-Zr (lower in r²SCAN than its usual form) and α-rhombohedral B."]}, "run_times": {"this_property": ["r²SCAN single point, 5 runs (3 atoms): from 3 s (448 k-points, spin-polarised) to 16 s (3,600 k-points) on 4 vCPUs, summing to 30 s.", "r²SCAN relaxation, 2 runs (3 atoms): 4 s (12×12×12 k-mesh, 6 steps) and 20 s (10,164 k-points, 7 steps) on 4 vCPUs.", "r²SCAN single point with band energies (3 atoms, 2,028 k-points, bands at 580 k-points): 4 s on 4 vCPUs (Intel Xeon 6975P-C).", "The learned potential PET-MAD, first guess at the structure, which DFT may not use (3 atoms): 11 s on 4 vCPUs (AMD EPYC).", "r²SCAN single point, 5 runs (3 atoms): from 4 s (7×7×7 k-mesh, spin-polarised) to 34 s (3,600 k-points) on 4 vCPUs (Intel Xeon), summing to 53 s.", "r²SCAN single point (60 atoms, 180 k-points): 3.6 min on 16 vCPUs (Intel Xeon).", "r²SCAN relaxation, 2 runs (3 atoms, 5 steps): 5 s (1,584 k-points) and 15 s (8,379 k-points) on 4 vCPUs (Intel Xeon).", "r²SCAN relaxation (60 atoms, 4×4×4 k-mesh, 4 steps): 1.8 min on 16 vCPUs (Intel Xeon).", "r²SCAN single point with band energies (3 atoms, 1,584 k-points, bands at 500 k-points): 7 s on 4 vCPUs (Intel Xeon).", "The learned potential PET-MAD, relaxations of the shaken end members, with the choice of their supercell (60 atoms): 23 s on 4 vCPUs (AMD EPYC).", "icet and the learned potential PET-MAD, search for a special quasirandom structure, and its relaxation to start DFT from (60 atoms): 26 s on 4 vCPUs (AMD EPYC).", "Together these used 99 vCPU-minutes.", "Its runs, timed or not, include those on its pure end members."]}}